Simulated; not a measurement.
{"material": "amorphous SiO₂/largely crystalline HfO₂ with an oxide layer of 50% Gd and 50% Sm, at 3.6×10¹⁴ cations/cm²", "family": "thinner and thicker dipole layers between amorphous silica and largely crystalline hafnia", "design": {"dopant": "Sm", "codopant": "Gd", "share": 50, "cations": 4}, "added_cations_1e14_per_cm2": {"Gd": 1.81, "Sm": 1.81}, "method": "Learned potentials made this structure. NEP89 quenched the two films, and PET-MAD relaxed them, and then, with every mass set to 25 u, melted the middle of the stack at 5000 K, held it at 3200 K for 4.5 ps, cooled it to 1400 K in 9 ps and then to 100 K, and relaxed it. r²SCAN in VASP at 420 eV (PAW, Γ point, dipole correction) then relaxed it for up to 12 steps, towards 0.12 eV/Å. Atoms tagged 0 stayed where the potentials put them, and those tagged 2 moved as one body. A threshold shift is the vacuum step of a blank, which is the same stack with a layer of HfO₂, less this stack's. The learned potential is poor for open 4f shells, so it melted Y in place of Gd, and only the DFT relaxation tells the two apart. There Gd is trivalent, with its 4f electrons held in the core, so their levels are left out of the gap. The learned potential is poor for open 4f shells, so it melted Y in place of Sm, and only the DFT relaxation tells the two apart. There Sm is trivalent, with its 4f electrons held in the core, so their levels are left out of the gap. Our DFT code has no PAW file of Eu, Gd or Yb with 4f in the core, so VASP calculated these cells. The undoped ones are our DFT code's. The blank's layer has as many cations as this one. What HSE06 adds to the blank is taken from a blank with eight. No cell was tested for whether bonds still join the silica to the hafnia.", "check_against_measurements": "At this dose the method failed its check. With La, Al and Y, mean shifts from the blank were 0.165 V off, where predicting no shift gives 0.166, though the three came out in the measured order. From the stack with no layer, which wasn't the check's zero, they were 0.05 V off. The measured values were interpolated or scaled from other doses, and the other elements and quantities are unchecked at this one. Measured with Gd alone, in other stacks: about −0.35 V from a cap of unknown dose, though +0.11 V without the gate's silicon overlayer (Caraveo-Frescas et al., Applied Physics Letters, 2012). No measured shift was compared for Sm.", "limits": "There is no silicon channel, gate metal or fixed charge, and the layer was put at the interface by hand. The potentials have no explicit long-range electrostatics. PET-MAD's energies favour large dipoles more than r²SCAN's do, so it probably exaggerates differences between layers. The slab's free faces can set its gap. The melt's height is fixed by an assumed volume for each oxide, which the added thickness mostly repeats.", "note": "This is one small glass. Its step scatters from glass to glass by 0.6 to 1.2 V, depending on the layer, so only the mean of many is a prediction. A state's shares are of its weight inside VASP's PAW spheres, and another division would give other shares.", "caution": "Some of these results are doubtful; see the notes after them.", "zero_of_the_shifts": "The blank only adds HfO₂ to HfO₂, which should shift nothing, yet its vacuum step lies 0.21 ± 0.05 V from that of the stack with no layer, for an unknown cause. So the zero of these shifts is unsure by about that much, and those from the blank were mostly more negative than the measured ones.", "threshold_shift_of_all_cells_V": {"mean": -0.301, "standard_error": 0.076, "cells": 128, "mean_from_the_stack_with_no_layer": -0.088}, "r2SCAN": {"vacuum_step_hafnia_less_silica_eV": -0.776, "slab_gap_eV": 4.028, "highest_filled_state_shares": {"O": 0.94, "Si": 0.0, "Hf": 0.06, "Gd": 0.0, "Sm": 0.0}, "lowest_empty_state_shares": {"O": 0.15, "Si": 0.01, "Hf": 0.82, "Gd": 0.01, "Sm": 0.01}, "threshold_shift_V": -0.453, "largest_force_left_eV_per_angstrom": 0.109, "dopants": {"Gd": {"effective_coordination_number": 4.89, "oxygen_bond_angstrom": 2.258, "share_of_its_oxygens_on_Si": 0.78, "share_of_its_oxygens_on_Hf": 0.33}, "Sm": {"effective_coordination_number": 6.05, "oxygen_bond_angstrom": 2.371, "share_of_its_oxygens_on_Si": 0.43, "share_of_its_oxygens_on_Hf": 0.64}}, "Si_O_Si_bridges": 40, "oxygens_on_one_Si": 16, "O_O_bonds": 0}, "structure_from_the_learned_potentials": {"cell_angstrom": [10.5, 10.5, 28.0], "elements": "O Si Si O O O Si O O O O Si O Si Si O Si Si O O O Si Si O O O O O O O O O Si O O O Si Si O O O Si O O O O Si O Si O Si O O O O Si O O Si Si O O Si Si O O Si O Si O O O Hf O O Hf O O Hf O O O Hf Hf Hf O O Hf O O Hf O O Hf O O O Hf O O O O O O Hf Hf O O O O O O O O O O O Hf Hf O O O O O O Hf Hf O O Hf O O Hf Hf Hf O O O O Hf O Hf Hf Hf O O Gd O O O Gd O Sm Sm", "tags": "1101111001111010111110111011011110010100000000110000011001111100100100001221221122211221221112221111111221112112122212211121221222112222211112211111111111", "positions_angstrom": [[3.935, 1.81, 12.137], [1.717, 7.988, 9.527], [0.545, 3.571, 8.989], [1.753, 2.996, 13.269], [0.033, 4.644, 10.169], [4.465, 9.696, 12.863], [7.253, 2.545, 10.61], [4.433, 6.752, 5.402], [5.133, 9.379, 5.898], [1.263, 2.423, 9.804], [4.864, 5.508, 9.633], [4.8, 4.81, 14.552], [3.638, 5.192, 15.678], [8.955, 9.348, 7.039], [3.683, 0.197, 11.845], [5.259, 4.156, 5.458], [6.183, 2.109, 15.217], [9.388, 5.834, 13.831], [5.892, 3.713, 15.066], [8.513, 1.852, 9.784], [10.036, 6.16, 12.329], [8.358, 6.497, 8.293], [9.13, 2.844, 14.446], [5.894, 1.891, 10.028], [5.662, 0.924, 14.237], [4.256, 7.725, 7.84], [8.692, 6.481, 9.881], [3.546, 2.354, 14.819], [6.817, 6.023, 8.216], [10.065, 2.924, 15.782], [8.879, 4.281, 13.788], [0.403, 7.431, 10.392], [5.733, 0.353, 9.623], [9.848, 2.943, 8.015], [9.446, 10.3, 8.253], [2.094, 0.15, 12.288], [4.066, 5.213, 5.836], [3.39, 2.823, 13.264], [5.896, 3.523, 7.869], [5.955, 1.586, 5.943], [10.474, 4.151, 5.726], [6.244, 3.152, 6.323], [1.408, 8.662, 8.076], [2.59, 8.597, 5.835], [10.284, 9.016, 6.113], [8.441, 7.936, 7.613], [10.027, 6.079, 10.692], [9.611, 10.425, 11.094], [6.064, 0.06, 6.557], [7.864, 3.404, 6.136], [1.165, 8.214, 6.543], [2.559, 4.74, 5.389], [1.379, 4.453, 7.892], [7.208, 10.108, 9.926], [5.441, 6.284, 14.345], [1.242, 4.994, 6.34], [0.971, 6.608, 6.372], [2.487, 6.574, 9.366], [5.351, 9.823, 14.193], [8.748, 0.243, 9.703], [4.442, 10.358, 10.448], [7.08, 4.107, 10.137], [9.262, 3.897, 6.801], [3.867, 6.323, 8.629], [2.314, 8.915, 10.638], [5.434, 0.229, 8.057], [4.122, 8.143, 6.242], [4.153, 4.263, 13.172], [6.134, 4.733, 8.93], [9.126, 5.378, 7.442], [7.634, 10.082, 6.4], [3.843, 5.244, 7.435], [3.168, 7.392, 15.372], [5.602, 7.704, 20.795], [5.601, 10.427, 20.601], [9.308, 2.606, 17.897], [9.101, 7.703, 20.793], [7.353, 5.218, 22.556], [1.647, 2.59, 15.476], [10.422, 6.024, 15.058], [9.104, 10.427, 20.602], [0.351, 2.777, 22.606], [9.102, 3.925, 22.183], [6.669, 5.39, 17.865], [0.107, 9.682, 15.984], [3.851, 5.218, 22.556], [9.1, 2.453, 20.793], [6.812, 7.397, 15.256], [3.851, 8.026, 22.608], [7.351, 2.776, 22.611], [8.817, 9.881, 18.478], [0.333, 6.864, 18.908], [2.354, 7.5, 13.699], [9.103, 9.174, 22.185], [0.352, 8.026, 22.607], [0.352, 10.468, 22.558], [6.887, 9.218, 14.152], [3.128, 4.904, 17.758], [9.349, 8.344, 16.9], [3.642, 9.201, 18.4], [7.474, 3.572, 18.125], [5.521, 6.988, 16.983], [5.824, 1.586, 16.67], [0.35, 5.218, 22.556], [2.102, 3.924, 22.182], [10.018, 6.255, 17.065], [3.711, 6.608, 18.942], [7.799, 2.018, 14.913], [7.351, 10.467, 22.558], [2.172, 3.219, 17.281], [7.936, 6.043, 16.457], [9.103, 5.178, 20.598], [7.615, 1.242, 18.945], [2.102, 10.426, 20.601], [5.602, 5.178, 20.6], [5.602, 2.453, 20.796], [7.115, 6.812, 19.051], [5.602, 3.924, 22.183], [7.351, 6.589, 21.082], [0.626, 9.562, 18.353], [4.695, 8.841, 15.305], [9.959, 4.469, 17.825], [2.102, 2.452, 20.793], [1.859, 8.64, 16.269], [3.852, 2.777, 22.609], [3.851, 1.338, 21.084], [5.816, 2.265, 18.472], [7.352, 8.026, 22.61], [2.101, 5.178, 20.6], [2.102, 9.174, 22.184], [0.21, 1.681, 18.959], [9.851, 1.803, 13.445], [0.351, 6.588, 21.082], [5.602, 9.174, 22.185], [0.35, 1.338, 21.083], [2.101, 7.704, 20.791], [3.852, 10.468, 22.559], [9.277, 0.552, 16.946], [6.962, 9.304, 18.09], [1.943, 7.988, 18.4], [4.972, 4.151, 17.958], [7.351, 1.338, 21.084], [3.851, 6.589, 21.082], [5.417, 8.265, 18.618], [1.934, 6.369, 16.997], [8.16, 6.854, 13.939], [1.061, 8.614, 12.415], [7.482, 2.061, 12.118], [10.145, 9.562, 14.044], [4.026, 1.55, 18.984], [0.706, 1.706, 11.689], [1.449, 0.797, 16.116], [2.132, 0.778, 18.304], [8.312, 0.245, 13.061]]}, "structure_after_r2SCAN": {"cell_angstrom": [10.5, 10.5, 28.0], "elements": "O Si Si O O O Si O O O O Si O Si Si O Si Si O O O Si Si O O O O O O O O O Si O O O Si Si O O O Si O O O O Si O Si O Si O O O O Si O O Si Si O O Si Si O O Si O Si O O O Hf O O Hf O O Hf O O O Hf Hf Hf O O Hf O O Hf O O Hf O O O Hf O O O O O O Hf Hf O O O O O O O O O O O Hf Hf O O O O O O Hf Hf O O Hf O O Hf Hf Hf O O O O Hf O Hf Hf Hf O O Gd O O O Gd O Sm Sm", "tags": "1101111001111010111110111011011110010100000000110000011001111100100100001221221122211221221112221111111221112112122212211121221222112222211112211111111111", "positions_angstrom": [[3.763, 1.813, 11.984], [1.748, 8.019, 9.526], [0.545, 3.571, 8.989], [1.643, 3.091, 13.13], [0.022, 4.639, 10.164], [4.329, 9.734, 12.788], [7.27, 2.573, 10.602], [4.433, 6.752, 5.402], [5.133, 9.379, 5.898], [1.29, 2.423, 9.767], [4.864, 5.504, 9.632], [4.684, 4.891, 14.386], [3.569, 5.269, 15.56], [8.955, 9.348, 7.039], [3.52, 0.169, 11.729], [5.259, 4.156, 5.458], [6.058, 2.19, 15.076], [9.348, 5.876, 13.753], [5.775, 3.784, 14.869], [8.55, 1.838, 9.824], [10.057, 6.214, 12.286], [8.358, 6.497, 8.293], [9.033, 2.907, 14.398], [5.917, 1.9, 10.026], [5.645, 0.954, 14.092], [4.256, 7.725, 7.84], [8.698, 6.499, 9.874], [3.447, 2.398, 14.646], [6.817, 6.023, 8.216], [9.983, 3.05, 15.72], [8.843, 4.33, 13.68], [0.416, 7.444, 10.335], [5.714, 0.369, 9.619], [9.848, 2.943, 8.015], [9.446, 10.3, 8.253], [1.946, 0.169, 12.251], [4.066, 5.213, 5.836], [3.279, 2.877, 13.094], [5.896, 3.523, 7.869], [5.955, 1.586, 5.943], [10.474, 4.151, 5.726], [6.244, 3.152, 6.323], [1.408, 8.662, 8.076], [2.59, 8.597, 5.835], [10.284, 9.016, 6.113], [8.441, 7.936, 7.613], [10.045, 6.097, 10.659], [9.581, 10.343, 11.068], [6.064, 0.06, 6.557], [7.864, 3.404, 6.136], [1.165, 8.214, 6.543], [2.559, 4.74, 5.389], [1.379, 4.453, 7.892], [7.187, 10.12, 9.93], [5.348, 6.364, 14.211], [1.242, 4.994, 6.34], [0.971, 6.608, 6.372], [2.501, 6.594, 9.376], [5.186, 9.877, 14.13], [8.734, 0.216, 9.7], [4.405, 10.373, 10.389], [7.112, 4.119, 10.106], [9.262, 3.897, 6.801], [3.867, 6.323, 8.629], [2.342, 8.949, 10.643], [5.434, 0.229, 8.057], [4.122, 8.143, 6.242], [4.033, 4.326, 13.01], [6.134, 4.733, 8.93], [9.126, 5.378, 7.442], [7.634, 10.082, 6.4], [3.843, 5.244, 7.435], [3.102, 7.456, 15.295], [5.574, 7.874, 20.606], [5.573, 10.598, 20.413], [9.234, 2.725, 17.785], [9.074, 7.874, 20.605], [7.326, 5.388, 22.368], [1.532, 2.672, 15.279], [10.353, 6.097, 14.994], [9.076, 10.597, 20.414], [0.323, 2.947, 22.418], [9.074, 4.095, 21.995], [6.554, 5.513, 17.756], [0.043, 9.744, 15.898], [3.823, 5.388, 22.368], [9.072, 2.623, 20.605], [6.77, 7.394, 15.132], [3.823, 8.196, 22.42], [7.324, 2.946, 22.423], [8.771, 9.996, 18.338], [0.296, 6.997, 18.77], [2.306, 7.512, 13.629], [9.075, 9.344, 21.996], [0.324, 8.196, 22.419], [0.325, 10.639, 22.37], [6.696, 9.192, 14.105], [3.035, 4.977, 17.628], [9.256, 8.419, 16.802], [3.598, 9.316, 18.259], [7.395, 3.715, 17.929], [5.478, 7.102, 16.816], [5.646, 1.691, 16.526], [0.323, 5.389, 22.368], [2.075, 4.094, 21.994], [9.942, 6.344, 16.982], [3.691, 6.731, 18.764], [7.693, 2.138, 14.9], [7.324, 10.637, 22.37], [2.117, 3.301, 17.066], [7.87, 6.093, 16.354], [9.076, 5.348, 20.41], [7.588, 1.406, 18.766], [2.075, 10.597, 20.413], [5.575, 5.348, 20.412], [5.575, 2.623, 20.607], [7.072, 6.959, 18.879], [5.575, 4.095, 21.995], [7.324, 6.759, 20.894], [0.546, 9.648, 18.196], [4.454, 9.018, 15.272], [9.908, 4.578, 17.75], [2.075, 2.622, 20.605], [1.777, 8.709, 16.172], [3.824, 2.947, 22.421], [3.824, 1.508, 20.896], [5.776, 2.406, 18.304], [7.325, 8.196, 22.422], [2.073, 5.348, 20.412], [2.074, 9.344, 21.996], [0.151, 1.795, 18.789], [9.788, 1.82, 13.478], [0.323, 6.758, 20.894], [5.575, 9.344, 21.996], [0.323, 1.508, 20.895], [2.074, 7.874, 20.603], [3.824, 10.638, 22.371], [9.227, 0.631, 16.797], [6.905, 9.448, 17.96], [1.905, 8.101, 18.257], [4.886, 4.263, 17.826], [7.323, 1.508, 20.896], [3.824, 6.759, 20.894], [5.372, 8.4, 18.448], [1.87, 6.444, 16.888], [8.105, 6.887, 13.806], [0.931, 8.609, 12.395], [7.482, 2.177, 12.126], [10.03, 9.56, 13.984], [4.009, 1.726, 18.845], [0.562, 1.723, 11.624], [1.334, 0.875, 15.857], [2.133, 0.9, 18.07], [8.173, 0.22, 13.051]]}, "notes_on_the_results": {"known_limit": "Where our DFT code holds a lanthanide's 4f shell in the core, it uses pslibrary's PAW files with an added f projector. That projector was set by agreement with VASP, so a repeat in VASP isn't wholly independent. "}, "run_times": ["melt and quench of 2 cells with the learned potential PET-MAD, 64 runs (154 atoms): 2,703 to 4,880 s each on 4 vCPUs (AMD EPYC).", "r²SCAN relaxation in VASP, 128 runs (154 atoms): 825 to 3,685 s each on 16 vCPUs (AMD EPYC, Intel Xeon).", "HSE06 single point in VASP, 4 runs (154 atoms): 1,452 to 1,565 s each on 16 vCPUs (AMD EPYC)."]}